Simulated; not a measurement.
{"formula": "MnPd7Te2", "space_group": "I4/mmm", "property": "plasma frequency and Fermi velocity", "method": {"name": "r²SCAN", "program": "The DFT code and BoltzTraP2 26.3.1", "known_error": "In our tests on 28 metals, its plasma frequencies missed the measured ones by 13% in the median and were mostly too high, most of all in the magnets Fe and FeSn, at 1.7 and 2.6 times the measured."}, "notes": ["BoltzTraP2 interpolated the bands from 741 irreducible k-points. The sums over the Fermi surface are at 300 K, without spin–orbit coupling. The plasma frequency is Drude's, unscreened. All electrons are taken to have one mean free path λ, which isn't calculated. Correlations that make electrons heavier are left out.", "These are the figures of the magnetic order that is given, and can change much with that order.", "The remaining notes are on the crystal's structure and ground state.", "r²SCAN can give a metal moments that are too large, or that the real one lacks, and can choose the wrong order."], "caution": "The crystal's structure or ground state is in some doubt; see the notes after the results.", "structure": {"cell": {"a": 3.998, "c": 22.26}, "sites": [["Mn", "2a", 0, 0, 0], ["Pd", "2b", 0, 0, 0.5], ["Pd", "4d", 0, 0.5, 0.25], ["Pd", "8g", 0, 0.5, 0.0857], ["Te", "4e", 0, 0, 0.3345]], "relaxed_in": "r²SCAN", "starting_structure": "a calculated one from the Alexandria database"}, "values": {"plasma_frequency_eV": 3.63, "rms_fermi_velocity_1e5_m_per_s": 4.11, "resistivity_times_mean_free_path_1e-16_ohm_m2": 17.7, "lowest_plasma_frequency_eV": 3.46, "highest_plasma_frequency_eV": 3.95, "resistivity_times_mean_free_path_along_best_axis_1e-16_ohm_m2": 17.6, "resistivity_times_mean_free_path_along_worst_axis_1e-16_ohm_m2": 18.1, "spin_polarisation_of_current_percent": 27}, "ground_state": {"method": "r²SCAN", "program": "dft", "energy_above_hull_meV_per_atom": 43, "magnetic_order": "ferromagnetic", "kind_of_order_is_decided_in_this_method": false}, "notes_on_the_results": {"notes": ["The plasma frequency is 3.46 eV in the ab plane and 3.95 along c, with a root mean square of 3.63.", "The resistivity times λ is 17.6 × 10⁻¹⁶ Ω m² in the ab plane and 18.1 along c, with a harmonic mean of 17.7.", "The mean plasma frequency is 2.89 eV for the majority spin and 2.20 eV for the minority spin, which add in squares. In these sums the two spins have 0.31 and 0.22 states per eV and atom, with root-mean-square velocities of 4.27 and 3.88 × 10⁵ m/s. With one relaxation time, the current's spin polarisation is 27%, in favour of the majority spin.", "The remaining notes are on the crystal's structure and ground state.", "The magnetic order is undecided, since the lowest states are too close to rank with confidence.", "A non-collinear magnetic order, of which none was calculated, is likely to be lower."]}, "run_times": {"this_property": ["r²SCAN single point with band energies, 8 runs (10 atoms, 1,152 k-points, spin-polarised): from 23 s (bands at 60 k-points) to 75 s (bands at 320 k-points) on 16 vCPUs (AMD EPYC), summing to 6.8 min.", "BoltzTraP2, band interpolation and Boltzmann transport, 4 runs (10 atoms, 12 bands): from 6 s (60 irreducible k-points) to 11 s (741 irreducible k-points) on 4 vCPUs (AMD EPYC), summing to 33 s.", "Together these used 1.8 vCPU-hours."]}}